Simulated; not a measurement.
{"formula": "Na2YbCdSb2", "space_group": "Pmc2_1", "property": "Seebeck coefficient against doping and temperature", "of": {"carriers": "holes"}, "method": {"name": "Boltzmann equation at a constant relaxation time, on r²SCAN's bands with spin–orbit coupling and without rVV10", "program": "The DFT code and BoltzTraP2 26.3.1", "known_error": "In our tests on six undoped semimetals at 300 K, it had the wrong sign in four, and missed the measured coefficients by 9 to 177 μV/K. In later tests with the DFT code on ScAs and WSi₂, whose bands overlap by over 1 eV, it had the right signs, and missed their small coefficients by up to 7 μV/K. In our tests on 18 doped crystals with gaps under 1 eV in r²SCAN, it missed 76 measured coefficients by 24 μV/K in the median, and nine in ten by under 100. Our checks add no k-points between the lines that a note describes, so a value can occasionally be off by several times what they show, above all where many bands cross near an edge, as in a supercell."}, "notes": ["Each mass is that of one parabolic band with as many holes and the same conductivity or Seebeck coefficient. Those are of the holes alone, and count the undoped crystal's own among them.", "The values without an axis are for grains of all orientations side by side.", "While one sign of carrier conducts, the coefficient depends on how the relaxation time changes with energy, and not on its length. The second set of values has scattering in proportion to the density of states, which in doped crystals missed measurements by more, nearly always falling short, and sometimes had the wrong sign. Among undoped semimetals it had the measured sign in CoSi, NbP, NbAs, TaAs and ScAs, but on r²SCAN's bands not in Fe₂VAl.", "Doping only moves the Fermi level in the static crystal's bands, which is crude at 10²¹ per cm³. Phonon drag and polarons are left out, and whether the crystal can be so doped or so heated isn't calculated.", "The remaining notes are on the crystal's structure and ground state.", "r²SCAN binds trivalent Yb too weakly, by about 0.6 eV for each Yb atom beyond its usual error, and divalent YbCl₂ by 0.4, in our tests against measurement.", "r²SCAN puts ytterbium's filled 4f states too high, so the real gap may be much wider than r²SCAN's."], "caution": "Some of these results are doubtful; see the notes after them.", "structure": {"cell": {"a": 4.616, "b": 9.124, "c": 7.695}, "sites": [["Na", "2a", 0, 0.1696, 0], ["Na", "2b", 0.5, 0.0773, 0.316], ["Yb", "2a", 0, 0.4441, 0.3753], ["Cd", "2b", 0.5, 0.313, 0.7116], ["Sb", "2a", 0, 0.1573, 0.5961], ["Sb", "2b", 0.5, 0.3811, 0.0911]], "relaxed_in": "r²SCAN+rVV10", "starting_structure": "a calculated one from the Materials Project"}, "values": {"net_doping_per_cm3": [1e+18, 1e+19, 1e+20, 1e+21], "seebeck_coefficient_microvolt_per_K": {"300 K": [-122, -122, -127, -126], "600 K": [-116, -116, -119, -140], "900 K": [-114, -114, -116, -131]}, "seebeck_coefficient_with_scattering_by_density_of_states_microvolt_per_K": {"300 K": [-101, -102, -109, -151], "600 K": [-79, -80, -83, -109], "900 K": [-65, -65, -67, -83]}, "seebeck_coefficient_by_axis_microvolt_per_K": {"a": {"300 K": [-131, -132, -135, -102], "600 K": [-119, -119, -122, -144], "900 K": [-114, -115, -116, -132]}, "b": {"300 K": [-112, -112, -120, -159], "600 K": [-115, -115, -117, -137], "900 K": [-119, -119, -120, -135]}, "c": {"300 K": [-120, -121, -125, -118], "600 K": [-110, -110, -113, -135], "900 K": [-104, -105, -106, -122]}}, "conductivity_over_relaxation_time_1e18_per_ohm_m_s": {"300 K": [7.4, 7.3, 6.4, 3.3], "600 K": [24, 24, 23, 16], "900 K": [41, 41, 40, 32]}, "conductivity_over_relaxation_time_by_axis_1e18_per_ohm_m_s": {"a": {"300 K": [9.4, 9.3, 8.0, 4.4], "600 K": [34, 34, 32, 22], "900 K": [59, 59, 58, 46]}, "b": {"300 K": [8.6, 8.4, 7.4, 3.6], "600 K": [25, 24, 23, 16], "900 K": [43, 43, 42, 33]}, "c": {"300 K": [4.2, 4.2, 3.6, 1.9], "600 K": [13, 13, 13, 8.7], "900 K": [22, 22, 21, 17]}}, "undoped_seebeck_coefficient_microvolt_per_K": {"300 K": -122, "600 K": -116, "900 K": -114}, "undoped_seebeck_coefficient_with_scattering_by_density_of_states_microvolt_per_K": {"300 K": -101, "600 K": -79, "900 K": -65}, "undoped_seebeck_coefficient_by_axis_microvolt_per_K": {"a": {"300 K": -131, "600 K": -119, "900 K": -114}, "b": {"300 K": -112, "600 K": -115, "900 K": -119}, "c": {"300 K": -120, "600 K": -110, "900 K": -104}}, "undoped_conductivity_over_relaxation_time_1e18_per_ohm_m_s": {"300 K": 7.4, "600 K": 24, "900 K": 41}, "undoped_conductivity_over_relaxation_time_by_axis_1e18_per_ohm_m_s": {"a": {"300 K": 9.4, "600 K": 34, "900 K": 59}, "b": {"300 K": 8.6, "600 K": 25, "900 K": 43}, "c": {"300 K": 4.2, "600 K": 13, "900 K": 22}}, "undoped_carriers_of_each_sign_per_cm3": {"300 K": 1.9e+20, "600 K": 5.5e+20, "900 K": 1e+21}, "fermi_level_below_the_valence_band_top_eV": {"300 K": [-0.06, -0.06, -0.05, -0.01], "600 K": [-0.14, -0.14, -0.13, -0.09], "900 K": [-0.21, -0.21, -0.2, -0.16]}, "conductivity_mass_in_electron_masses": {"300 K": [43, 43, 44, 54], "600 K": [140, 140, 140, 150], "900 K": [230, 230, 230, 230]}, "seebeck_mass_in_electron_masses": {"300 K": [8.8, 8.8, 8.8, 8.9], "600 K": [11, 11, 11, 11], "900 K": [9.4, 9.4, 9.4, 9.3]}, "overlap_of_these_bands_eV": 0.03}, "ground_state": {"method": "r²SCAN+rVV10", "program": "dft", "energy_above_hull_meV_per_atom": 0, "magnetic_order": "none"}, "notes_on_the_results": {"notes": ["Those differ slightly, which adds to the error of any difference between the runs, and can by itself fail a check.", "The undoped crystal's own electrons and holes change the coefficient by 10 μV/K or more up to 10²¹ per cm³ at 300 K, up to 10²¹ at 600 K and up to 10²¹ at 900 K, and the second set's often at heavier doping and lower temperature too. Those values, of which some even have their sign reversed, hang on the overlap, and on giving electrons and holes the same relaxation time. r²SCAN can close a real gap.", "The holes are so heavy that they may hop rather than move in bands, which the calculation assumes.", "The bands have an overlap of 0.03 eV, against a gap of 0.10 eV without spin–orbit coupling. A narrow gap or an overlap can change much with the method, and these results with it. r²SCAN puts empty f bands too low and filled ones too high, so these results would be unreliable if the narrow f bands of Yb lay near a band edge, which this calculation doesn't tell.", "Within 0.3 eV of their top, the valence bands have maxima at the zone-boundary point k = (0, 0.5, 0) (one valley), at Γ (one valley, shared by 2 bands, 0.05 eV lower), at the zone-boundary point k = (0, 0.5, 0) (one valley, 0.08 eV lower), at the zone-boundary point k = (0, 0.5, 0.5) (one valley, shared by 3 bands of one spin, 0.09 eV lower) and further off at other points. Here k is in the reciprocal axes of the conventional cell. Valleys with a barrier of under 15 meV between them count as one. Where the coupling parts the spins, a valley that is named for a point may lie beside it. Where two bands cross, the interpolation can make the crossing look like a valley.", "The holes are so heavy that their band is probably the f band of Yb, so these values are unreliable.", "The sums count the calculated bands' states within 1.2 eV of the band edges, with BoltzTraP2's limit on the Fermi function's argument (fd._FD_XMAX) set to 60. For the second set, our script finds the mean squared velocity at each energy in bins of 0.005 meV, on up to eight randomly shifted k-meshes.", "BoltzTraP2 interpolated the bands from 963 k-points that symmetry leaves distinct, and misses further points near the edges by about 1 meV. The crystal's lattice planes lie up to 9.1 Å apart, so each k-point near a band edge was put on a line of 16 across the zone, at right angles to those planes. As a check, the sums were repeated with lines of half as many, and with a Fourier series that is smoother from one line to the next, and on a coarser mesh of the interpolated bands, each time with other random shifts. That changes the given tables of Seebeck coefficients and conductivities by 1% or less, with a coefficient's size taken as at least 86 μV/K and at most 500.", "The undoped values hang on the overlap, and the coefficient above all on the assumption that electrons and holes have the same relaxation time.", "No doping that was calculated gives the coefficient the carriers' own sign, so they have no power factor."]}, "run_times": {"this_property": ["r²SCAN single point, 2 runs (12 atoms): 28 s (45 k-points) and 61 s (120 k-points) on 4 vCPUs (AMD EPYC).", "r²SCAN single point with band energies (12 atoms, 72 k-points, bands at 102 k-points): 45 s on 16 vCPUs (AMD EPYC).", "r²SCAN single point with band energies (12 atoms, 72 k-points, bands at 15 k-points): 37 s on 4 vCPUs (AMD EPYC).", "r²SCAN+SOC single point with band energies, 3 runs (12 atoms, 60 k-points): from 56 s (bands at 36 k-points) to 2.5 min (bands at 150 k-points) on 16 vCPUs, summing to 4.8 min.", "r²SCAN+SOC single point with band energies, 4 runs (12 atoms, 60 k-points, bands at 177 k-points): 12 to 16 min each on 16 vCPUs (Intel Xeon), summing to 56 min.", "BoltzTraP2, band interpolation and Boltzmann transport, 4 runs (12 atoms, 32 bands): from 25 s (503 irreducible k-points) to 75 s (963 irreducible k-points) on 4 vCPUs (AMD EPYC), summing to 2.7 min.", "BoltzTraP2, band interpolation and search for valleys (12 atoms, 32 bands, 261 irreducible k-points): 3 s on 4 vCPUs (Intel Xeon).", "Together these used 17 vCPU-hours."]}}